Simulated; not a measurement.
{"formula": "Cs2U3HfO12", "space_group": "R-3m", "property": "effective masses", "method": {"name": "r²SCAN without spin–orbit coupling or phonons, as the bare bands' conductivity masses, averaged over each edge's carriers at 300 K", "program": "The DFT code and BoltzTraP2 26.3.1"}, "notes": ["A carrier's mass is the harmonic mean over directions.", "The distance to the next band is the least at one k-point, among the states within 0.1 eV of the edge.", "A density-of-states mass gives the effective density of states at 300 K, and can lie under the conductivity mass where a band isn't parabolic.", "Values are capped at 50 mₑ. A heavier mass is only rough, and the interpolation's noise can make it far too light.", "In reality an actinide's 5f bands are much changed by spin–orbit coupling and by correlation, which are left out, so the figures for any edge that is made of them are only a rough guide.", "Coordinates of k are in the reciprocal axes of the conventional cell.", "The remaining notes are on the crystal's structure and ground state.", "Where empty 5f levels set the gap, that in r²SCAN can be far narrower than a hybrid functional's, and we haven't tested it against measurement.", "With spin–orbit coupling a gap in r²SCAN is usually too narrow, so it needn't be nearer the real one than the gap without."], "caution": "Some of these results are doubtful; see the notes after them.", "structure": {"cell": {"a": 7.924, "c": 18.533}, "sites": [["Cs", "6c", 0, 0, 0.3735], ["U", "9d", 0.5, 0, 0.5], ["Hf", "3a", 0, 0, 0], ["O", "18h", 0.1247, 0.8753, 0.9367], ["O", "18h", 0.1272, 0.8728, 0.1905]], "relaxed_in": "r²SCAN", "starting_structure": "a calculated one from the Alexandria database"}, "values": {"electron_mass_mₑ": 20, "electron_masses_by_direction_mₑ": {"in the ab plane": 13, "along c": "over 50"}, "electron_density_of_states_mass_mₑ": 15, "effective_density_of_conduction_states_at_300_K_per_cm3": 1.5e+21, "conduction_bottom_at": "Γ", "distance_to_the_next_conduction_band_eV": 0.01, "hole_mass_mₑ": 2.2, "hole_masses_by_direction_mₑ": {"in the ab plane": 7.9, "along c": 0.91}, "hole_density_of_states_mass_mₑ": 5.0, "effective_density_of_valence_states_at_300_K_per_cm3": 2.8e+20, "valence_top_at": "Γ", "distance_to_the_next_valence_band_eV": 0.13}, "ground_state": {"method": "r²SCAN", "program": "dft", "energy_above_hull_meV_per_atom": 0, "magnetic_order": "none"}, "notes_on_the_results": {"notes": ["Electrons, whose edge lies at Γ: 13.2 mₑ in the ab plane and 2300 along c, with a harmonic mean of 19.8. Their density-of-states mass, with all bands and valleys, is 15.4 mₑ. At the edge's own wavevector, the next band lies 0.18 eV higher. Among the states within 0.1 eV of the edge, that vertical distance falls to about 0.01 eV.", "With spin–orbit coupling the conduction bottom is at the zone-boundary point k = (0, 0, 1.5), so the electrons' masses may differ from these."], "on_the_method": {"known_error": "We have no test on bands as narrow as its electrons', whose masses depend strongly on the functional, and whose real carriers often hop as small polarons."}}, "run_times": {"this_property": ["r²SCAN single point with band energies, 2 runs (18 atoms, 3×3×3 k-mesh): 9 s (bands at 1 k-point) and 14 s (bands at 28 k-points) on 4 vCPUs (AMD EPYC).", "r²SCAN single point with band energies, 4 runs (18 atoms, 3×3×3 k-mesh): from 15 s (bands at 168 k-points) to 23 s (bands at 320 k-points) on 16 vCPUs (AMD EPYC), summing to 75 s.", "BoltzTraP2, band interpolation and Boltzmann transport (18 atoms, 9 bands, 371 irreducible k-points): 6 s on 4 vCPUs (AMD EPYC).", "Together these used 22 vCPU-minutes."]}}